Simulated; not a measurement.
{"formula": "Na2PbCuF6", "space_group": "P2_1/c", "property": "relaxed structure and formation energy", "method": {"name": "r²SCAN+U (U = 3 eV on Cu)", "program": "dft", "known_error": "On oxides, oxysalts and halides of mono- and divalent Cu in our tests, each left out of the fit of its elements' energies, it missed measured formation enthalpies by 0.02 eV per atom on average. Its competing phases and elements may have used any of our builds. Put on one zero, their energies agreed within 0.13 meV per atom in nine of ten, but about one magnetic run in fifty ended in another state."}, "notes": ["A learned potential took the relaxation's first steps, and DFT finished it. No distortion of lower symmetry was looked for, except any that an order of spins or orbitals brings, so the crystal may be unstable against one.", "The values with spin–orbit coupling rest on a further run, with no atom moved and the spins started along c. All the others leave it out. In our tests on four compounds of Pb, formation energies lay 0.12 eV per atom below measured enthalpies on average without the coupling, and 0.03 below with it.", "The hull is built from a list of measured and predicted phases of these elements, in the same method. Most of those were relaxed by a learned potential and then loosely by DFT, which in a few left the potential's cell as it was.", "The energies of the metals with a U, and of O₂, F₂ and Cl₂, each have a shift that is fitted to measured formation enthalpies.", "A label such as F1 counts that element's sites, in the structure's order.", "The formation energy is relative to bcc Na, fcc Pb, Cu's fitted energy and F₂'s fitted energy.", "Our list of phases has no other structure of this formula, so none was compared.", "Its gap is called direct or indirect in the zone of the magnetic cell, which is twice as large as the crystal's primitive cell and folds its bands.", "In our tests on five chlorides and bromides, the gap in r²SCAN with a U was up to 1.5 eV too narrow. We have tested no fluoride, whose gap may be several eV too narrow.", "r²SCAN+U can choose the wrong magnetic order, or give one to a crystal that really has none.", "Where Cu is beyond divalent, the gap and the moments can be false: r²SCAN with a U gave both to LaCuO₃, whose films are paramagnetic metals (Wang et al., arXiv:2504.07369, 2025)."], "caution": "Some of these results are doubtful; see the notes after them.", "structure": {"cell": {"a": 5.669, "b": 5.755, "c": 9.795, "beta": 119.08}, "sites": [["Na", "4e", 0.2907, 0.0604, 0.7627], ["Pb", "2a", 0, 0, 0], ["Cu", "2d", 0.5, 0, 0.5], ["F", "4e", 0.1026, 0.0916, 0.2654], ["F", "4e", 0.3236, 0.6804, 0.0879], ["F", "4e", 0.4183, 0.2213, 0.0787]], "relaxed_in": "r²SCAN+U (U = 3 eV on Cu)", "before_relaxation": {"source": "a calculated one from the Alexandria database", "space_group": "P2_1/c", "cell": {"a": 5.746, "b": 5.822, "c": 10.076, "beta": 118.45}, "sites": [["Na", "4e", 0.2886, 0.0553, 0.7622], ["Pb", "2a", 0, 0, 0], ["Cu", "2d", 0.5, 0, 0.5], ["F", "4e", 0.0937, 0.0958, 0.2542], ["F", "4e", 0.3252, 0.6826, 0.0875], ["F", "4e", 0.412, 0.2245, 0.0755]]}}, "values": {"formation_energy_eV_per_atom": -2.485, "energy_above_hull_meV_per_atom": 65, "band_gap_eV": 2.58, "gap_is_direct": false, "least_direct_gap_eV": 2.6, "density_g_per_cm3": 5.12, "volume_Å3_per_atom": 13.96, "magnetic_order": "antiferromagnetic", "kind_of_order_is_decided_in_this_method": true, "net_moment_μB_per_formula_unit": 0.0, "formation_energy_with_spin_orbit_eV_per_atom": -2.448, "band_gap_with_spin_orbit_eV": 2.55, "dimensions_of_bonding": 3, "is_polar": false, "nearest_neighbours_Å": {"Cu–F": 1.91, "Na–F": 2.28, "Pb–F": 2.43}, "neighbours": {"Na": "7 F (6 at 2.28 to 2.57 and 1 at 2.96 Å)", "Pb": "6 F (2 at 2.43, 2 at 2.44 and 2 at 2.46 Å) [PbF₆ octahedron, angles 81 to 99°]", "Cu": "6 F (2 at 1.91, 2 at 1.93 and 2 at 2.37 Å) [CuF₆ octahedron, uneven bonds, angles 84 to 96°]", "F1": "2 Na at 2.28 Å, 1 Cu at 2.37 Å and 1 Pb at 2.43 Å", "F2": "1 Cu at 1.91 Å, 2 Na at 2.28 and 2.46 Å and 1 Pb at 2.44 Å", "F3": "1 Cu at 1.93 Å, 3 Na (1 at 2.30, 1 at 2.57 and 1 at 2.96 Å) and 1 Pb at 2.46 Å"}, "shortest_distances_of_other_pairs_Å": {"Na–Cu": 3.25, "Na–Pb": 3.41, "Na–Na": 3.81}, "lowest_mixture_of_other_formulas": [{"formula": "Na2CuF4", "space_group": "P2_1/c", "share_of_atoms": 0.7, "formation_energy_eV_per_atom": -2.542, "structure_is_from": "the Materials Project"}, {"formula": "PbF2", "space_group": "Fm-3m", "share_of_atoms": 0.3, "formation_energy_eV_per_atom": -2.571, "structure_is_from": "the Materials Project"}], "energy_above_that_mixture_meV_per_atom": 65}, "notes_on_the_results": {"notes": ["Through its 7 F, Na shares a face with 1 Cu, edges with 3 Na, 3 Pb and 1 Cu, and corners with 4 Na, 1 Pb and 2 Cu. Through its 6 F, Pb shares edges with 6 Na, and corners with 2 Na and 6 Cu. Through its 6 F, Cu shares faces with 2 Na, edges with 2 Na, and corners with 4 Na and 6 Pb.", "Occupations of the d shells' natural orbitals, out of 1 for each spin, with U = 3 eV on Cu: Cu, majority 1.00 × 3, 0.99 × 2 and minority 1.00 × 3, 0.99, 0.21.", "The electrons with a U may settle in several states, and this is the lowest that a search found in this cell."]}, "run_times": {"relaxation_and_ground_state": ["The learned potential PET-MAD, first guess at the structure, which DFT may not use (20 atoms): 11 s on 4 vCPUs (Intel Xeon).", "r²SCAN+U single point, 8 runs (20 atoms): from 5 s (24 k-points, light settings) to 13 s (36 k-points, spin-polarised) on 4 vCPUs (AMD EPYC), summing to 77 s.", "r²SCAN+U single point, 11 runs (spin-polarised): from 9 s (40 atoms, 12 k-points, light settings) to 53 s (40 atoms, 80 k-points) on 16 vCPUs, summing to 3.1 min.", "r²SCAN+U search for the lowest filling of the orbitals, 2 runs (spin-polarised, light settings): 24 s (40 atoms, 9 k-points) and 34 s (20 atoms, 12 k-points) on 4 vCPUs (AMD EPYC).", "r²SCAN+U relaxation (20 atoms, 36 k-points, spin-polarised, 6 steps): 14 s on 16 vCPUs (Intel Xeon).", "r²SCAN+U single point with band energies, 3 runs (40 atoms, spin-polarised): from 13 s (12 k-points, bands at 15 k-points) to 2.0 min (80 k-points, bands at 61 k-points) on 16 vCPUs, summing to 2.8 min.", "r²SCAN+U+SOC single point with band energies (40 atoms, 12 k-points, bands at 15 k-points): 86 s on 16 vCPUs (Intel Xeon).", "Together these used 2.2 vCPU-hours."]}}